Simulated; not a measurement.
{"formula": "GdCuW2O8", "space_group": "P-1", "property": "electric field gradients and quadrupole couplings", "method": {"name": "r²SCAN", "program": "dft", "known_error": "In our tests on 74 crystals, none a known magnet or with a U, 83 quadrupole couplings lay typically 10% from the measured ones, but small ones can be far off, and in four salts with nearly degenerate d orbitals Fe's Mössbauer splittings were mostly 1.6 to 3 times too large."}, "notes": ["The gradients are for atoms at rest. Vzz is the tensor's principal value of largest size. A coupling is the size of eQVzz/h, for the isotope's tabulated quadrupole moment Q (Stone, IAEA, INDC(NDS)-0833, 2021). A site's number counts its element's sites in the structure's order.", "Spin–orbit coupling is left out, which can move the gradients at and beside Gd and W. In our tests it moved some heavy elements' by next to nothing, and Bi's in Bi₂Se₃ by over half.", "The gradient at Gd is less sure than the known error says: in our tests on three metals, Gd's was 0.4 to 1.6 times the measured one.", "We haven't compared a gradient at W1 and W2 with measurement, so the known error doesn't cover it.", "The gradients are those of the magnetic state, whose order, uneven filling of the orbitals or slight distortion can give a site a gradient or an asymmetry that the structure's symmetry forbids. Where it makes a site's atoms differ, the largest is given. An NQR line leaves out the hyperfine field of that order, which would split it.", "The remaining notes are on the crystal's structure and ground state.", "r²SCAN binds monovalent Cu in oxides too weakly against divalent Cu and the metal, by about 0.1 eV for each Cu atom in our test against measurement. So it makes Cu₂O unstable against CuO and Cu, though the real one is stable.", "The gap in r²SCAN is typically 20 to 30% too narrow, by our tests.", "r²SCAN can choose the wrong magnetic order, or give one to a crystal that really has none."], "caution": "Some of these results are doubtful; see the notes after them.", "values": {"sites": {"Gd": {"Vzz_1e21_V_per_m2": -7.55, "asymmetry": 0.56, "isotope": "155Gd", "quadrupole_coupling_size_MHz": 232, "highest_NQR_line_MHz": 122}, "Cu": {"Vzz_1e21_V_per_m2": 7.2, "asymmetry": 0.9, "Vzz_axis": "at 76° to its shortest bond (to O)", "isotope": "63Cu", "quadrupole_coupling_size_MHz": 38.3, "highest_NQR_line_MHz": 21.6}, "W1": {"Vzz_1e21_V_per_m2": 25.5, "asymmetry": 0.13}, "W2": {"Vzz_1e21_V_per_m2": 25.9, "asymmetry": 0.26}, "O1": {"Vzz_1e21_V_per_m2": 3.1, "asymmetry": 0.32, "isotope": "17O", "quadrupole_coupling_size_MHz": 1.92, "highest_NQR_line_MHz": 0.564}, "O2": {"Vzz_1e21_V_per_m2": -4.03, "asymmetry": 0.38, "isotope": "17O", "quadrupole_coupling_size_MHz": 2.5, "highest_NQR_line_MHz": 0.729}, "O3": {"Vzz_1e21_V_per_m2": -1.03, "asymmetry": 0.61, "isotope": "17O", "quadrupole_coupling_size_MHz": 0.64, "highest_NQR_line_MHz": 0.181}, "O4": {"Vzz_1e21_V_per_m2": -2.62, "asymmetry": 0.9, "isotope": "17O", "quadrupole_coupling_size_MHz": 1.62, "highest_NQR_line_MHz": 0.437}, "O5": {"Vzz_1e21_V_per_m2": 1.31, "asymmetry": 0.77, "isotope": "17O", "quadrupole_coupling_size_MHz": 0.811, "highest_NQR_line_MHz": 0.223}, "O6": {"Vzz_1e21_V_per_m2": -2.23, "asymmetry": 0.64, "isotope": "17O", "quadrupole_coupling_size_MHz": 1.38, "highest_NQR_line_MHz": 0.387}, "O7": {"Vzz_1e21_V_per_m2": 3.79, "asymmetry": 0.83, "isotope": "17O", "quadrupole_coupling_size_MHz": 2.34, "highest_NQR_line_MHz": 0.637}, "O8": {"Vzz_1e21_V_per_m2": -1.88, "asymmetry": 0.65, "isotope": "17O", "quadrupole_coupling_size_MHz": 1.17, "highest_NQR_line_MHz": 0.327}}}, "structure": {"cell": {"a": 7.018, "b": 7.282, "c": 7.394, "alpha": 114.45, "beta": 115.82, "gamma": 90.59}, "sites": [["Gd", "2i", 0.1767, 0.2849, 0.4512], ["Cu", "2i", 0.2735, 0.6835, 0.0588], ["W", "2i", 0.2521, 0.2957, 0.0189], ["W", "2i", 0.3524, 0.8926, 0.7055], ["O", "2i", 0.0304, 0.3072, 0.0822], ["O", "2i", 0.1363, 0.9845, 0.8017], ["O", "2i", 0.172, 0.3351, 0.7756], ["O", "2i", 0.1807, 0.6349, 0.558], ["O", "2i", 0.2868, 0.9821, 0.504], ["O", "2i", 0.3842, 0.1827, 0.2616], ["O", "2i", 0.4489, 0.5432, 0.2419], ["O", "2i", 0.4845, 0.8288, 0.0171]], "relaxed_in": "r²SCAN", "starting_structure": "a measured one from the Crystallography Open Database"}, "ground_state": {"method": "r²SCAN", "program": "dft", "energy_above_hull_meV_per_atom": 21, "magnetic_order": "ferromagnetic", "kind_of_order_is_decided_in_this_method": false}, "notes_on_the_results": {"notes": ["By Löwdin's projections, Cu's d orbitals hold 9.71 electrons, and dxy + dx²−y² − (dxz + dyz)/2 − dz² is −0.02, with z along the axis of Vzz. These counts move charge from anions to cations, so they compare only between sites with like neighbours, and to about 0.03 electron. A positive imbalance makes Vzz more positive, but uneven p orbitals, which aren't counted, often outweigh it.", "Where the asymmetry is near 1, Vzz's sign and axis say little.", "The remaining notes are on the crystal's structure and ground state.", "The magnetic order is undecided, since the lowest states are too close to rank with confidence."]}, "run_times": {"this_property": ["r²SCAN single point with electric field gradients (24 atoms, 150 k-points, spin-polarised): 85 s on 16 vCPUs (AMD EPYC).", "r²SCAN single point (24 atoms, 150 k-points, spin-polarised): 2.0 min on 16 vCPUs (AMD EPYC).", "Together these used 55 vCPU-minutes."]}}